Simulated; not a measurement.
{"formula": "Dy4GaSbS9", "space_group": "Aea2", "property": "the f ion's valence, multiplet and levels, and the gap that they leave", "method": {"name": "the Hubbard-I limit, starting from the crystal as relaxed in r²SCAN", "program": "Elk 10.2.4; Quantum ESPRESSO 7.5 for the free ion's tabulated level and orbital", "run_in": "PBEsol", "as_run": ["Hubbard-I limit, from all-electron PBEsol without spin in Elk, with Dy's 4f electrons held in its core. The model omits their mixing with the bands, and their crystal field. The count is changed on every Dy at once, so a dilute one's levels may differ."], "by_quantity": ["effective moment of the f ion: the free ion's multiplets, at 300 K", "position of the lowest empty 4f level, valence of the f ion: Hubbard-I limit"], "in_general": "All-electron PBEsol holds the f electrons in the core. Half an electron more or fewer gives the energy to gain or lose one. The free ion's multiplets are added, scaled to the lanthanides' measured spectra and ionisation energies (NIST). Mixing, crystal field and relaxation are left out. The loss energy is within 0.4 eV of EuO's and Ce₂O₃'s measured gaps, the gain energy 1 eV under Eu₂O₃'s (arXiv:1203.6771, cond-mat/0503667). Elk gives the crystal's levels, Quantum ESPRESSO the free ion's level and orbital, and TRIQS its multiplets. Our own scripts integrate the orbital's repulsion, add these up and choose the valence.", "caveats": ["PBEsol puts the filled bands too high.", "The f level, and any gap that it sets, moves by about 0.3 eV with the size of the sphere in which the f electrons are held.", "Our PAW files hold the 4f electrons of Dy in the core, as those of a trivalent ion, so its 4f moments and levels are left out unless a method treats that shell by name."]}, "notes": ["Hubbard-I limit, from all-electron PBEsol without spin in Elk, with Dy's 4f electrons held in its core. The model omits their mixing with the bands, and their crystal field. The count is changed on every Dy at once, so a dilute one's levels may differ."], "structure": {"cell": {"a": 13.488, "b": 13.842, "c": 14.099}, "sites": [["Dy", "8b", 0.0995, 0.1716, 0], ["Dy", "8b", 0.1039, 0.1093, 0.4534], ["Dy", "8b", 0.1865, 0.1659, 0.719], ["Dy", "8b", 0.1883, 0.3902, 0.4919], ["Ga", "8b", 0.0903, 0.3947, 0.2272], ["Sb", "8b", 0.1141, 0.4204, 0.7634], ["S", "4a", 0, 0, 0.0081], ["S", "4a", 0, 0, 0.6341], ["S", "8b", 0.014, 0.1928, 0.8197], ["S", "8b", 0.0695, 0.254, 0.575], ["S", "8b", 0.0819, 0.0945, 0.257], ["S", "8b", 0.0996, 0.4093, 0.9366], ["S", "8b", 0.1886, 0.3005, 0.1322], ["S", "8b", 0.1968, 0.4866, 0.316], ["S", "8b", 0.2442, 0.2321, 0.3873], ["S", "8b", 0.2464, 0.0578, 0.0713]], "relaxed_in": "r²SCAN", "starting_structure": "a measured one from the Crystallography Open Database"}, "values": {"f_ion's_valence_in_the_Hubbard-I_limit": 3, "energy_to_lift_an_f_electron_into_the_empty_bands_in_the_Hubbard-I_limit_in_eV": 5.4, "energy_to_bring_an_electron_from_the_filled_bands_into_the_f_shell_in_the_Hubbard-I_limit_in_eV": 3.7, "gap_in_the_Hubbard-I_limit_where_it_is_zero_or_a_4f_level_sets_it_in_eV": null, "PBEsol_gap_of_the_bands_other_than_f_at_the_valence_in_the_Hubbard-I_limit_in_eV": 2.1, "free_f_ion's_effective_moment_at_300_K_in_μB": 10.6}, "notes_on_the_results": {"notes": ["Dy is trivalent here, with nine 4f electrons. For each Dy, it would cost 5.4 eV to lift one into the empty bands and 3.7 eV to bring one in from the filled bands.", "With trivalent Dy, the other bands have a gap of 2.1 eV, which PBEsol usually makes 1 to 2 eV too small. PBEsol puts the filled bands too high. With Eu³⁺ filling the cells of 15 hosts, the cost of gaining an electron came out 0.2 to 2 eV under the peak of its charge-transfer absorption in them (Dorenbos, J. Mater. Chem. C 11, 8129, 2023), and least so beside Ti, V or S. The 4f levels lie outside that gap, though they may lie just inside the true one.", "Before rounding, the two costs add up to 9.1 eV. Of that, 2.1 eV is the bands' gap, and −0.7 eV comes from Hund's rules and spin–orbit coupling. The other 7.7 eV is mostly the screened repulsion U between evenly spread 4f electrons, and partly the Fermi level's shift as the other bands fill or empty.", "The free ion's ground multiplet is ⁶H15/2, with g = 1.32 and a saturated moment of 9.9 μB, and the next lies 439 meV higher. Its effective moment at 300 K is 10.6 μB.", "Leaving the ion in an excited multiplet gives further strong peaks, which cost up to 5.1 eV more in photoemission (3.2 for the strongest peak), and up to 2.7 eV more in inverse photoemission."]}, "run_times": {"this_calculation": ["Elk, PBEsol all-electron ground state with f electrons in the core, 3 runs (60 atoms): 2.9 to 6.1 h each on 16 vCPUs (AMD EPYC), summing to 13 h."]}}